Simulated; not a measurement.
{"formula": "Li(NH3)B3H8", "space_group": "Cc", "property": "phonon spectrum", "method": {"name": "harmonic phonons by finite displacements in r²SCAN+rVV10", "program": "The DFT code for the forces and phonopy 4.13 for the interpolation, with our own scripts for the force constants and sums", "known_error": "In our tests of r²SCAN on insulators without moments, the highest optical frequency at Γ, without any longitudinal shift, was typically 1.3% from the measured one (91 crystals) and the entropy at 298 K 1.2% (62), with nine in ten within about 6 and 4%, but one soft polar mode was 30% too low."}, "notes": ["The force constants are from frozen waves at 6 distinct wavevectors, on a superlattice that is at least 12 Å across.", "The LO–TO splitting is from Born charges and ε∞ found by perturbation theory with r²SCAN.", "The optical frequencies at Γ are without the shift of the longitudinal modes.", "The sums over the modes are given whether or not the crystal survives to each temperature, and leave out anharmonicity and thermal expansion.", "An instability between the calculated wavevectors could be missed, as could a weak one to a uniform strain.", "The Debye temperature is that of a Debye spectrum with the same mean frequency, and can lie far from the usual one, which rests on the sound waves.", "The dispersion's lines are in the reciprocal axes of the conventional cell, and run from Γ up to the wave that doubles the primitive cell. A point with * is interpolated, which is least sure for the lowest branches, and can make a real mode imaginary. At ζ = 0 the longitudinal modes have their shift for that direction. Only the lowest and the highest modes are listed, and … stands for the rest.", "Wavevectors q are in the reciprocal axes of the conventional cell.", "The remaining notes are on the crystal's structure and ground state.", "The gap in r²SCAN+rVV10 is typically 20 to 30% too narrow, by our tests."], "caution": "Some of these results are doubtful; see the notes after them.", "values": {"has_imaginary_modes": null, "highest_frequency_cm-1": 3555, "optical_frequencies_at_gamma_cm-1": [51, 51, 83, 87, 100, 109, 119, 135, 142, 146, 148, 148, 154, 162, 219, 235, 296, 299, 300, 316, 323, 337, 370, 382, 408, 463, 482, 483, 501, 504, 506, 549, 555, 683, 689, 761, 763, 818, 818, 828, 836, 876, 878, 885, 886, 888, 888, 1005, 1009, 1026, 1027, 1034, 1034, 1152, 1154, 1155, 1157, 1210, 1210, 1262, 1270, 1272, 1272, 1379, 1384, 1471, 1471, 1643, 1647, 1650, 1653, 2215, 2216, 2224, 2225, 2461, 2468, 2468, 2477, 2497, 2501, 2506, 2507, 2518, 2527, 2575, 2577, 3448, 3449, 3552, 3552, 3554, 3554], "highest_longitudinal_frequency_at_gamma_cm-1": 3555, "frequencies_at_zone_boundary_cm-1": {"q = (1/2, 1/2, 0)": [33, 46, 60, 73, 84, 89, 95, 105, 106, 116, 126, 139, 142, 145, 155, 158, 160, 215, 233, 297, 300, 301, 310, 323, 341, 365, 383, 407, 468, 479, 491, 494, 508, 514, 551, 554, 686, 689, 762, 763, 818, 818, 829, 835, 877, 878, 885, 887, 888, 890, 1006, 1008, 1027, 1028, 1033, 1035, 1152, 1153, 1154, 1157, 1210, 1219, 1262, 1271, 1272, 1274, 1379, 1387, 1470, 1471, 1644, 1648, 1651, 1653, 2215, 2216, 2224, 2226, 2462, 2468, 2474, 2478, 2497, 2501, 2506, 2508, 2518, 2527, 2576, 2577, 3448, 3449, 3552, 3553, 3554, 3555], "q = (0, 0, 1/2)": [39, 39, 48, 48, 86, 86, 94, 94, 103, 103, 118, 118, 145, 145, 160, 160, 196, 196, 259, 259, 304, 304, 316, 316, 377, 377, 387, 387, 485, 485, 497, 497, 505, 505, 552, 552, 687, 687, 762, 762, 819, 819, 833, 833, 877, 877, 886, 886, 888, 888, 1007, 1007, 1028, 1028, 1034, 1034, 1154, 1154, 1156, 1156, 1210, 1210, 1267, 1267, 1272, 1272, 1382, 1382, 1471, 1471, 1646, 1646, 1651, 1651, 2215, 2215, 2225, 2225, 2464, 2464, 2472, 2472, 2506, 2506, 2511, 2511, 2521, 2521, 2579, 2579, 3449, 3449, 3552, 3552, 3554, 3554], "q = (1/2, 1/2, 1/2)": [43, 58, 67, 71, 74, 94, 95, 98, 106, 120, 124, 128, 140, 149, 151, 157, 189, 195, 257, 262, 301, 305, 308, 316, 371, 378, 382, 389, 470, 474, 492, 505, 512, 513, 551, 554, 686, 688, 761, 763, 817, 820, 831, 833, 877, 878, 886, 887, 888, 889, 1007, 1008, 1026, 1027, 1035, 1035, 1152, 1153, 1155, 1157, 1212, 1215, 1266, 1268, 1272, 1272, 1382, 1382, 1470, 1472, 1645, 1647, 1650, 1653, 2215, 2216, 2225, 2226, 2464, 2466, 2472, 2473, 2505, 2506, 2510, 2512, 2516, 2518, 2577, 2579, 3449, 3449, 3552, 3552, 3554, 3554], "q = (1, 0, 0)": [46, 60, 60, 67, 68, 84, 94, 98, 100, 130, 135, 137, 143, 145, 156, 158, 171, 210, 237, 292, 299, 306, 308, 322, 343, 359, 393, 405, 465, 468, 485, 498, 509, 510, 551, 554, 687, 687, 762, 762, 816, 819, 830, 833, 878, 878, 885, 886, 888, 891, 1007, 1007, 1026, 1027, 1034, 1037, 1150, 1154, 1154, 1159, 1208, 1220, 1262, 1271, 1273, 1274, 1380, 1387, 1470, 1472, 1644, 1649, 1650, 1653, 2215, 2215, 2225, 2226, 2462, 2470, 2472, 2478, 2498, 2500, 2505, 2509, 2518, 2528, 2576, 2578, 3449, 3449, 3552, 3552, 3554, 3554], "q = (1, 0, 1/2)": [56, 56, 64, 64, 86, 86, 99, 99, 113, 113, 122, 122, 143, 143, 153, 153, 200, 200, 260, 260, 303, 303, 309, 309, 373, 373, 388, 388, 476, 476, 484, 484, 511, 511, 553, 553, 688, 688, 762, 762, 818, 818, 832, 832, 877, 877, 886, 886, 890, 890, 1008, 1008, 1027, 1027, 1035, 1035, 1154, 1154, 1155, 1155, 1212, 1212, 1268, 1268, 1272, 1272, 1383, 1383, 1471, 1471, 1649, 1649, 1650, 1650, 2215, 2215, 2225, 2225, 2466, 2466, 2473, 2473, 2504, 2504, 2511, 2511, 2516, 2516, 2577, 2577, 3449, 3449, 3552, 3552, 3554, 3554]}, "dispersion_cm-1": {"(ζ, 0, 0)": {"ζ = 0": [0, 0, 0, 51, 53, 83, 88, 100, 109, 119, 135, 142, 146, 148, 148, 154, 169, "…", 3449, 3552, 3553, 3554, 3555], "ζ = 1/2*": [36, 37, 56, 68, 77, 78, 90, 98, 103, 122, 131, 141, 142, 151, 152, "…", 3449, 3552, 3553, 3554, 3554], "ζ = 1": [46, 60, 60, 67, 68, 84, 93, 98, 101, 130, 135, 137, 143, 145, 156, "…", 3449, 3552, 3552, 3554, 3554]}, "(0, ζ, 0)": {"ζ = 0": [0, 0, 0, 51, 54, 85, 87, 100, 109, 120, 135, 144, 148, 148, 154, 156, 162, 219, "…", 3449, 3552, 3552, 3554, 3554], "ζ = 1/2*": [28, 43, 51, 66, 83, 93, 96, 101, 105, 117, 126, 137, 141, 148, 155, "…", 3449, 3552, 3552, 3554, 3554], "ζ = 1": [46, 60, 60, 67, 68, 84, 93, 98, 101, 130, 135, 137, 143, 145, 156, "…", 3449, 3552, 3552, 3554, 3554]}, "(0, 0, ζ)": {"ζ = 0": [0, 0, 0, 51, 51, 83, 88, 100, 115, 119, 135, 142, 146, 148, 148, 154, 162, 219, "…", 3449, 3552, 3552, 3554, 3555], "ζ = 1/4*": [23, 28, 46, 49, 58, 85, 89, 99, 108, 112, 124, 134, 143, 148, 154, "…", 3449, 3552, 3552, 3554, 3555], "ζ = 1/2": [39, 39, 48, 48, 86, 86, 94, 94, 103, 103, 118, 118, 145, 145, 160, 160, 196, 196, 259, 259, 304, 304, 317, 317, 377, 377, 387, 387, 485, 485, "…", 2521, 2521, 2579, 2579, 3449, 3449, 3552, 3552, 3554, 3554]}}, "density_of_states": {"bin_width_cm-1": 200, "percent_of_modes": [18, 11, 9, 4, 10, 10, 8, 2, 4, 0, 0, 4, 12, 0, 0, 0, 0, 6]}, "mean_frequency_cm-1": 1162, "mean_frequency_by_element_cm-1": {"Li": 351, "B": 605, "N": 488, "H": 1448}, "debye_temperature_of_the_mean_frequency_K": 2228, "widest_gap_cm-1": 867, "branch_groups": [{"branches": 18, "range_cm-1": [0, 220], "kinetic_energy_percent": {"B": 35, "H": 34, "N": 23}}, {"branches": 6, "range_cm-1": [231, 328], "kinetic_energy_percent": {"H": 48, "B": 25, "Li": 24}}, {"branches": 4, "range_cm-1": [337, 408], "kinetic_energy_percent": {"H": 65, "B": 19, "Li": 14}}, {"branches": 6, "range_cm-1": [462, 518], "kinetic_energy_percent": {"H": 47, "Li": 38, "N": 13}}, {"branches": 2, "range_cm-1": [549, 556], "kinetic_energy_percent": {"B": 79, "H": 17}}, {"branches": 2, "range_cm-1": [683, 690], "kinetic_energy_percent": {"B": 76, "H": 24}}, {"branches": 2, "range_cm-1": [761, 764], "kinetic_energy_percent": {"H": 64, "B": 35}}, {"branches": 2, "range_cm-1": [816, 820], "kinetic_energy_percent": {"H": 76, "B": 24}}, {"branches": 2, "range_cm-1": [828, 836], "kinetic_energy_percent": {"H": 54, "B": 46}}, {"branches": 6, "range_cm-1": [876, 891], "kinetic_energy_percent": {"H": 68, "B": 32}}, {"branches": 2, "range_cm-1": [1005, 1009], "kinetic_energy_percent": {"H": 96}}, {"branches": 4, "range_cm-1": [1026, 1037], "kinetic_energy_percent": {"H": 91}}, {"branches": 4, "range_cm-1": [1150, 1159], "kinetic_energy_percent": {"H": 94}}, {"branches": 2, "range_cm-1": [1208, 1228], "kinetic_energy_percent": {"H": 84, "N": 15}}, {"branches": 4, "range_cm-1": [1262, 1274], "kinetic_energy_percent": {"H": 92}}, {"branches": 2, "range_cm-1": [1379, 1390], "kinetic_energy_percent": {"H": 95}}, {"branches": 2, "range_cm-1": [1470, 1472], "kinetic_energy_percent": {"H": 97}}, {"branches": 4, "range_cm-1": [1643, 1654], "kinetic_energy_percent": {"H": 95}}, {"branches": 2, "range_cm-1": [2215, 2216], "kinetic_energy_percent": {"H": 94}}, {"branches": 2, "range_cm-1": [2224, 2227], "kinetic_energy_percent": {"H": 94}}, {"branches": 4, "range_cm-1": [2461, 2478], "kinetic_energy_percent": {"H": 94}}, {"branches": 6, "range_cm-1": [2497, 2529], "kinetic_energy_percent": {"H": 92}}, {"branches": 2, "range_cm-1": [2575, 2581], "kinetic_energy_percent": {"H": 89, "B": 11}}, {"branches": 2, "range_cm-1": [3448, 3449], "kinetic_energy_percent": {"H": 98}}, {"branches": 4, "range_cm-1": [3552, 3555], "kinetic_energy_percent": {"H": 92}}], "zero_point_energy_meV_per_atom": 216.0, "vibrational_free_energy_meV_per_atom": {"50 K": 216, "100 K": 215, "200 K": 209, "298 K": 199, "600 K": 151, "1000 K": 51}, "vibrational_entropy_J_per_K_mol_atoms": {"50 K": 1.3, "100 K": 3.6, "200 K": 7.5, "298 K": 10.9, "600 K": 19.6, "1000 K": 28.3}, "isochoric_heat_capacity_J_per_K_mol_atoms": {"50 K": 2.3, "100 K": 4.4, "200 K": 7.3, "298 K": 9.7, "600 K": 15.1, "1000 K": 19.1}, "isochoric_specific_heat_at_298_K_J_per_g_K": 2.41, "mean_on_site_force_constant_N_per_m": {"Li": 63, "B": 463, "N": 802, "H": 182}, "rms_displacement_along_one_axis_at_298_K_Å": null, "rms_displacement_along_one_axis_at_0_K_Å": null, "rms_displacement_by_axis_at_298_K_Å": null}, "structure": {"cell": {"a": 8.288, "b": 8.709, "c": 7.927, "beta": 109.76}, "sites": [["Li", "4a", 0, 0.1104, 0], ["B", "4a", 0.0521, 0.2383, 0.6235], ["B", "4a", 0.1317, 0.0704, 0.7589], ["B", "4a", 0.4072, 0.4011, 0.1602], ["N", "4a", 0.477, 0.1698, 0.5581], ["H", "4a", 0.065, 0.2408, 0.4767], ["H", "4a", 0.067, 0.3591, 0.6999], ["H", "4a", -0.0022, 0.3496, 0.1901], ["H", "4a", 0.1864, 0.0414, 0.2055], ["H", "4a", 0.1858, 0.0771, 0.9204], ["H", "4a", 0.2177, 0.1772, 0.7226], ["H", "4a", 0.332, 0.5063, 0.5473], ["H", "4a", 0.3339, 0.382, 0.2667], ["H", "4a", 0.3604, 0.1234, 0.4909], ["H", "4a", 0.3703, 0.2771, 0.0727], ["H", "4a", 0.5637, 0.1026, 0.528]], "relaxed_in": "r²SCAN+rVV10", "starting_structure": "a measured one from the Crystallography Open Database"}, "ground_state": {"method": "r²SCAN+rVV10", "program": "dft", "energy_above_hull_meV_per_atom": 78, "magnetic_order": "none"}, "notes_on_the_results": {"notes": ["The mode of 33 cm⁻¹ at q = (1/2, 1/2, 0) is within the calculation's noise of zero, and so might be imaginary.", "The zone's boundary is listed only where a wave doubles the cell. The softest mode there has 53% of its kinetic energy on B, 22% on H and 19% on N. H moves furthest.", "A mode at Γ or on the zone's boundary is too soft, beside the calculation's noise, to be sure of its frequency or that it's real, so the displacements are unsettled and may be far off, and the sums at 50 to 200 K are less sure than the rest.", "The remaining notes are on the crystal's structure and ground state.", "Its volume ends 11% smaller than in the measured structure from which it began. The calculation leaves out thermal and zero-point expansion."]}, "run_times": {"this_property": ["r²SCAN+rVV10 single point, 433 runs: from 4 s (32 atoms, 4×4×4 k-mesh) to 17 s (64 atoms, 32 k-points) on 16 vCPUs, summing to 82 min.", "r²SCAN DFPT permittivity and Born charges with their ground state (32 atoms, 45 k-points, further k-points of its own for the field's response): 11 s on 16 vCPUs (AMD EPYC).", "phonopy, phonon spectrum and thermal properties from given force constants (32 atoms): 14 s on 4 vCPUs (AMD EPYC).", "phonopy, phonon density of states from given force constants (32 atoms): 6 s on 4 vCPUs (AMD EPYC).", "phonopy, phonon dispersion from given force constants (32 atoms): 2 s on 4 vCPUs (AMD EPYC).", "Together these used 22 vCPU-hours."]}}